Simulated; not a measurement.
{"property": "XPS core-level shifts at a defect", "host": "bixbyite Y₂O₃", "formula": "Y2O3", "space_group": "Ia-3", "defect": "Al on a site of Y next to Si on a site of Y", "symbol": "Al_Y–Si_Y(-1)", "charge": -1, "series": ["Core-level shifts of Si in bixbyite Y₂O₃", "Core-level shifts of Al in bixbyite Y₂O₃", "Core-level shifts of the host's atoms around a guest on a site of Y next to Si on a site of Y in bixbyite Y₂O₃"], "method": "Every value is calculated by DFT, and not measured, in the plane-wave PAW program VASP 6.6.1. The cell has 160 sites, on a lattice from r²SCAN in our DFT code, with one mean-value k-point, a cutoff of 410 eV and the PAW files Al_GW, O, Si_GW and Y_sv. The start is the lowest state of this charge in an earlier search of many sites, shapes and spins, in r²SCAN and HSE06. Its relaxation is in the meta-GGA r²SCAN, as a closed shell. That state's bonds, charges and core levels are used to choose at most three atoms, within 5.5 Å of the defect. On that structure, r²SCAN, the screened hybrid HSE06 and the GGA PBEsol give each one's binding energy as the difference of two total energies (ΔSCF), without and with a whole core hole. Its electron leaves the cell, the valence electrons relax, and the atoms and the other core electrons are held. The hole has no spin, and there is no spin–orbit coupling. Such an energy holds a constant of the PAW file, so only its shift is given, from a reference in the same supercell. Our own code aligns each cell with the perfect one by its far atoms' core levels, and takes out the potential of a charged defect's images, as Kumagai and Oba's point charges (Phys. Rev. B 89, 195205) in the crystal's calculated static permittivity. Bader charges are from critic2, with the smooth valence density summed in the whole density's basins, so they can differ from all-electron ones. The warm-ups start from neutral atoms' density, which in a charged cell draws a harmless warning from VASP's mixer (BRMIX).", "definitions": "A positive shift is to a higher binding energy. It's that between two peaks of one sample, with one Fermi level, in the limit of few defects. A defect that moves the Fermi level also moves all the peaks together, which isn't counted. A charged defect's own potential is counted, with no screening by free carriers or by a nearby defect of the other sign. The initial-state part is from the Kohn–Sham core level in the ground state, and the screening part is the rest, which is negative where the electrons screen the hole better than at the reference. The final state is the one that an SCF with a closed shell reached, and there are no satellites, widths or intensities. Few atoms lie beside a dilute defect, so a shift doesn't show that its peak could be seen. A small v is a vacancy.", "lab_check": "This method missed its lab check, whose mark was a mean miss of 25%. On 36 shifts of a host's atom with one or two known bonds changed, r²SCAN's mean miss was 0.63 eV, or 56% of the measured shifts' mean size (59% in HSE06 and 52% in PBEsol). Of the 34 that were measured at 0.3 eV or more, it gave 33 the right sign and 1 almost no shift, but it gave the smaller shift of Si–H in silicon the wrong sign. All are lines of O, C, Si, Ge or As, so no metal's line was checked, and none was measured at a lone defect in a bulk crystal. They are of the same bond at a surface, at an interface or in a film, where its strain, screening and charge differ. Our shift was too large in 13 of the 14 where our defect was charged (mostly O–H), and too small in 15 of the 22 where it was neutral. On 6 shifts between two forms of a guest, mostly in heavily doped or implanted samples, r²SCAN's mean miss was 2.55 eV (89%), with every sign right. Most of that miss is from two shifts in SiO₂ between forms of opposite charge, which it made about 2.5 times too large.", "known_error": "In our tests in r²SCAN, a cell about twice as large moved 35 shifts at 16 charged defects by a mean 0.02 eV (1.5% of their mean size) and at most 0.08, and 12 shifts at 6 neutral ones by a mean 0.04 eV (6%) and at most 0.15, at a deep defect in silicon. A cutoff of 600 eV with harder PAW files for the light elements moved 20 shifts by a mean 0.01 eV (0.7%). Like atoms' core levels in the perfect cells differ by up to 0.04 eV, and mostly by under 0.01, so a shift of under 0.1 eV means little. Searching 61 defects again, with three times the random moves, found a lower state at 7 of their 183 stable charges (4%).", "notes": ["In our tests on a few gas molecules, the frozen core of this PAW file for Si made Si 2p shifts about 10% larger than all-electron ΔSCF's in PySCF with bonds to F or Cl, and about 20% with bonds to O.", "In our tests on a few gas molecules, the frozen core of this PAW file for Al put two Al 2p shifts a mean 0.15 eV (12%) off all-electron ΔSCF's in PySCF."], "lines": [{"line": "Si 2p", "atom": "Si1", "which": "the defect's own Si", "neighbours_in_r²SCAN": "3 O at 1.73 to 1.81 Å", "Bader_charge_in_r²SCAN_e": 1.74, "against": "the line of Si_Y(+1) in the same crystal", "shift_eV": {"r²SCAN": -2.38, "HSE06": -2.36, "PBEsol": -2.09}, "agreement_between_methods": "The three methods agree on the sign. They span 0.29 eV, or 13% of their mean size.", "parts_in_r²SCAN_eV": {"initial_state": -1.87, "screening": -0.51}, "alignment_and_images_included_in_r²SCAN_eV": -0.48, "reference_sites_in_r²SCAN": [{"neighbours": "4 O at 1.69 Å", "Bader_charge_e": 3.16}]}, {"line": "Al 2p", "atom": "Al2", "which": "the defect's own Al", "neighbours_in_r²SCAN": "4 O at 1.79 to 1.88 Å", "Bader_charge_in_r²SCAN_e": 2.47, "against": "the line of Al_Y(0) in the same crystal", "shift_eV": {"r²SCAN": -0.71, "HSE06": -0.72, "PBEsol": -0.67}, "agreement_between_methods": "The three methods agree on the sign. They span 0.05 eV, or 7% of their mean size.", "parts_in_r²SCAN_eV": {"initial_state": -0.74, "screening": 0.03}, "alignment_and_images_included_in_r²SCAN_eV": -0.24, "reference_sites_in_r²SCAN": [{"neighbours": "4 O at 1.85 to 1.89 Å", "Bader_charge_e": 2.48}]}, {"line": "O 1s", "atom": "O4", "which": "the O whose bonds the defect changes most, or one of several such, which is on or near a site of its own, 1.8 Å from the nearest part of the defect", "neighbours_in_r²SCAN": "1 Al at 1.79 Å and 2 Y at 2.26 to 2.40 Å", "Bader_charge_in_r²SCAN_e": -1.56, "against": "the line of O in the perfect crystal", "shift_eV": {"r²SCAN": -0.87, "HSE06": -0.91, "PBEsol": -0.85}, "agreement_between_methods": "The three methods agree on the sign. They span 0.06 eV, or 7% of their mean size.", "parts_in_r²SCAN_eV": {"initial_state": -0.95, "screening": 0.08}, "alignment_and_images_included_in_r²SCAN_eV": -0.26, "reference_sites_in_r²SCAN": [{"neighbours": "4 Y at 2.25 to 2.33 Å", "Bader_charge_e": -1.47}]}], "structure_in_r²SCAN": {"shape": "One Si lies 0.57 Å from a 6-fold site of Y, with 3 O at 1.73 to 1.81 Å. One Al lies 0.40 Å from a 6-fold site of Y, with 4 O at 1.79 to 1.88 Å. Those two atoms are 3.93 Å apart. The site of Y that holds Si is of kind 1 of 2, which has 6 O at 2.28 Å in the perfect crystal. The site of Y that holds Al is of kind 2 of 2, which has 6 O at 2.25 to 2.33 Å in the perfect crystal.", "largest_force_eV_per_Å": 0.03, "triplet_above_the_closed_shell_at_this_structure_and_k_point_eV": 2.47, "nearest_and_most_shifted_atoms": {"columns": "atom, x, y and z (Å from the defect's middle), Bader charge (e), and initial-state shift (eV; Al 2p, O 1s, Si 2p and Y 3d) from its own site in the perfect crystal, or for one of the defect's own atoms from its reference", "rows": ["Si1 -1.238 0.247 -1.508 +1.74 -1.87", "Al2 1.238 -0.247 1.508 +2.47 -0.74", "O3 -0.724 1.351 -0.278 -1.57 -0.02", "O4 0.648 -1.592 0.492 -1.56 -0.95", "O5 -2.692 1.076 -2.170 -1.58 +0.35", "O6 -0.110 0.941 -2.748 -1.57 +0.28", "O7 2.403 -1.097 2.617 -1.56 -0.11", "O8 2.306 0.795 0.421 -1.57 +0.05", "O9 0.268 0.926 2.614 -1.58 -0.02", "O10 -0.604 -1.923 2.995 -1.42 -0.82", "Y11 1.181 2.142 -1.202 +2.20 -0.01", "Y12 -1.452 2.538 -3.590 +2.19 -0.14", "O13 -2.891 -2.070 -2.855 -1.42 -1.07", "O14 -3.002 -1.458 0.534 -1.43 -1.05", "Y15 1.167 -2.484 4.113 +2.19 -0.35", "Y16 -3.735 -0.294 -3.833 +2.20 -0.07", "Y17 -1.372 -2.721 1.129 +2.20 -0.49", "Y18 -4.087 -2.507 -1.142 +2.20 -0.66", "Y19 -4.467 -0.224 1.451 +2.19 -0.47", "O20 -2.945 -4.176 -0.195 -1.46 -0.56"]}, "references": {"Al_Y(0)": "One Al lies on a 6-fold site of Y, with 4 O at 1.85 to 1.89 Å. The site of Y that holds Al is of kind 2 of 2, which has 6 O at 2.25 to 2.33 Å in the perfect crystal.", "Si_Y(+1)": "One Si lies 0.36 Å from a 6-fold site of Y, with 4 O at 1.69 Å. The site of Y that holds Si is of kind 2 of 2, which has 6 O at 2.25 to 2.33 Å in the perfect crystal."}, "primitive_cell_Å": ["5.3045 5.3045 5.3045", "5.3045 -5.3045 -5.3045", "-5.3045 5.3045 -5.3045"], "supercell_matrix": [[-1, 1, 0], [0, -1, 1], [1, 2, 1]], "nearest_image_Å": 15}, "run_times": ["r²SCAN relaxation in VASP, with core levels and a triplet's single point, 3 runs (160 atoms): 1,263 to 2,357 s each on 16 vCPUs (Intel Xeon).", "r²SCAN relaxation of the perfect cell in VASP, with core levels and Bader charges (160 atoms): 566 s on 16 vCPUs (AMD EPYC).", "r²SCAN single point in VASP, and its Bader charges in critic2, 4 runs (160 atoms): 394 to 779 s each on 16 vCPUs (AMD EPYC, Intel Xeon).", "r²SCAN single points without a core hole and with each, in VASP, from a semilocal warm-up, 4 runs (160 atoms): 532 to 1,544 s each on 16 vCPUs (AMD EPYC, Intel Xeon).", "HSE06 single point without a core hole, in VASP, from a semilocal warm-up, 4 runs (160 atoms): 2,817 to 4,765 s each on 16 vCPUs (AMD EPYC, Intel Xeon).", "HSE06 single point with a core hole, in VASP, from a semilocal warm-up, 6 runs (160 atoms): 2,347 to 4,084 s each on 16 vCPUs (AMD EPYC, Intel Xeon).", "PBEsol single points without a core hole and with each, in VASP, from a semilocal warm-up, 4 runs (160 atoms): 437 to 812 s each on 16 vCPUs (AMD EPYC, Intel Xeon).", "PBEsol single point without a core hole, in VASP, from a semilocal warm-up (160 atoms): 256 s on 16 vCPUs (AMD EPYC)."]}